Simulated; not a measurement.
{"formula": "Sc2HI3", "space_group": "C2/m", "property": "magnetic ground state among collinear orders", "method": {"name": "r²SCAN+rVV10", "program": "dft", "known_error": "On oxides and halides that come out as metals without a U in our tests, it told rightly whether a magnet has a net moment or is an antiferromagnet in 25 of 44, and gave moments to 32 of 38 that have no magnetic order. Its competing phases and elements may have used any of our builds. Put on one zero, their energies agreed within 0.13 meV per atom in nine of ten, but about one magnetic run in fifty ended in another state."}, "notes": ["The moments are spins alone, and a site's is that within a sphere whose radius is about 0.4 of its atom's shortest bond.", "A label such as Sc1 counts that element's sites, in the structure's order.", "The values with spin–orbit coupling rest on a further run, with no atom moved and the spins started along c. All the others leave it out.", "Without a U, r²SCAN+rVV10 can turn an insulating oxide or halide with moments into a metal.", "r²SCAN+rVV10 can give a metal moments that are too large, or that the real one lacks, and can choose the wrong order."], "caution": "Some of these results are doubtful; see the notes after them.", "values": {"magnetic_order": "antiferromagnetic", "kind_of_order_is_decided_in_this_method": false, "net_moment_μB_per_formula_unit": 0.0, "site_moments_μB": {"Sc1": [0.19, -0.19], "Sc2": [0.28, -0.28]}, "with_spin_orbit": {"sizes_of_spin_moments_μB": {"Sc": 0.23}}, "without_it_on_the_same_k_points": {"sizes_of_spin_moments_μB": {"Sc": 0.23}}, "list_of_orders": [{"order": "the ground state's order (spins opposed in none of the Sc2–Sc2 pairs at 2.99 Å, none of the Sc1–Sc2 pairs at 3.46 Å, none of the Sc2–Sc2 pairs at 3.83 Å, all at 6.47 Å and all of the Sc1–Sc1 pairs at 6.82 Å)", "energy_meV_per_magnetic_atom": -0.5}, {"order": "spins opposed in none of the Sc2–Sc2 pairs at 2.99 Å, none of the Sc1–Sc2 pairs at 3.46 Å, none of the Sc2–Sc2 pairs at 3.83 Å, all at 6.47 Å and none of the Sc1–Sc1 pairs at 6.82 Å", "energy_meV_per_magnetic_atom": -0.3}, {"order": "spins opposed in none of the Sc2–Sc2 pairs at 2.99 Å, none of the Sc1–Sc2 pairs at 3.46 Å, none of the Sc2–Sc2 pairs at 3.83 Å, none at 6.47 Å and all of the Sc1–Sc1 pairs at 6.82 Å", "energy_meV_per_magnetic_atom": -0.3}, {"order": "parallel spins", "energy_meV_per_magnetic_atom": 0}, {"order": "spins opposed in all of the Sc2–Sc2 pairs at 2.99 Å, all at 3.83 Å and half at 6.47 Å (0.2 μB on only half of the Sc)", "energy_meV_per_magnetic_atom": 55}]}, "structure": {"cell": {"a": 18.169, "b": 3.833, "c": 10.514, "beta": 110.14}, "sites": [["Sc", "4i", 0.0753, 0, 0.2444], ["Sc", "4i", 0.4253, 0, 0.0296], ["H", "4i", 0.4563, 0, 0.8585], ["I", "4i", 0.0814, 0, 0.756], ["I", "4i", 0.1983, 0, 0.1336], ["I", "4i", 0.3604, 0, 0.5441]], "relaxed_in": "r²SCAN+rVV10", "starting_structure": "a calculated one from the Alexandria database"}, "ground_state": {"method": "r²SCAN+rVV10", "program": "dft", "energy_above_hull_meV_per_atom": 36}, "notes_on_the_results": {"notes": ["By their coarse meshes of k-points, the list's energies can be several meV off.", "The magnetic order is undecided, since the lowest states are too close to rank with confidence. One of them has a net moment of 1.0 μB per formula unit, and the values are for another. Spins are parallel out to 6.43 Å, and opposed in all of the Sc2–Sc2 pairs at 6.47 Å and in all of the Sc1–Sc1 pairs at 6.82 Å.", "This is the lowest state found from 31 collinear starts. The list's distances and energies, per Sc, are from rougher runs with fewer k-points, on the structure relaxed from parallel spins. With the two compared states relaxed and with the full k-points, this state lies 0.6 meV per Sc below parallel spins. The list leaves out further states, from +3.3 up."]}}